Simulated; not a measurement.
{"formula": "Ti2VAlC", "space_group": "P4/mmm", "property": "orbital make-up of the electronic states", "method": {"name": "r²SCAN, with Löwdin's projections of the states", "program": "our DFT code", "known_error": "In our tests on 61 crystals, our DFT code and VASP agreed within 0.05 eV on a centre and 1 point on a share nine times in ten, but another choice of orbitals often changes a share by 10 to 60% of itself, and typically moves a centre by 0.1 eV, or by 0.3 for an early metal's d and 0.7 for a metal's p."}, "notes": ["Our DFT code projects the states on free atoms' orbitals, made orthogonal by Löwdin's method, and our own script averages over energy, so counts and shares are approximate.", "A shell's centre is the mean energy of the middle 80% of its filled states, over all its element's atoms, and its marks are the means around their 10% and 90% points. Its count includes its share of the bonds, so a formally empty shell has one too.", "Energies are from the Fermi level, and states are counted down to −17 eV. A shell may have gaps between its marks, so its centre is a mean and needn't be a level. Weight in a distant band can pull a mark far out, and the centre too.", "Densities of states are of both spins, and are converged to about 5%, except beside narrow peaks and in dips. Those at the Fermi level are averaged over about 0.1 eV, so beside a steep edge they take in its tail.", "The rest of the states lies in shells that aren't named, such as most elements' outer s, or in no orbital, as between the atoms. Most metals' empty p shells aren't projected on, so their neighbours' counts and shares take in part of that weight.", "The remaining notes are on the crystal's structure and ground state.", "r²SCAN can give a metal moments that are too large, or that the real one lacks, and can choose the wrong order."], "structure": {"cell": {"a": 4.186, "c": 3.972}, "sites": [["Ti", "2e", 0, 0.5, 0.5], ["V", "1a", 0, 0, 0], ["Al", "1c", 0.5, 0.5, 0], ["C", "1b", 0, 0, 0.5]], "relaxed_in": "r²SCAN", "starting_structure": "a calculated one from the Alexandria database"}, "values": {"filled_shells": {"Ti 3d": {"electrons_per_atom": 2.9, "centre_eV": -2.22, "lower_mark_eV": -5.6, "upper_mark_eV": -0.4}, "V 3d": {"electrons_per_atom": 3.8, "centre_eV": -1.94, "lower_mark_eV": -5.1, "upper_mark_eV": -0.4}, "Al 3p": {"electrons_per_atom": 2.6, "centre_eV": -2.49, "lower_mark_eV": -5.0, "upper_mark_eV": -1.7}, "C 2p": {"electrons_per_atom": 3.4, "centre_eV": -3.96, "lower_mark_eV": -5.7, "upper_mark_eV": -2.5}}, "states_at_the_fermi_level_per_eV_per_atom": 0.26, "mean_states_per_eV_per_atom_in_ranges_from_the_fermi_level": {"−1.5 to 0 eV": 0.53, "−0.3 to 0 eV": 0.44, "0 to 0.3 eV": 0.45, "0 to 1.5 eV": 0.92}, "shares_at_the_fermi_level_percent": {"Ti 3d": 66, "V 3d": 23, "Al 3p": 3, "C 2p": 1, "the rest": 6}, "states_at_the_fermi_level_per_eV_per_atom_of_its_element": {"Ti 3d": 0.43, "V 3d": 0.3, "Al 3p": 0.038, "C 2p": 0.015}}, "ground_state": {"method": "r²SCAN", "program": "our DFT code", "energy_above_hull_meV_per_atom": 60, "magnetic_order": "antiferromagnetic"}, "notes_on_the_results": {"notes": ["Within 1.5 eV of the Fermi level the density of states, per eV and atom and averaged over about 0.1 eV, is highest (1.35) at the upper end of that range. Within 1.5 eV of the Fermi level it is lowest (0.26) at the Fermi level."]}, "run_times": {"this_property": ["Our DFT code, r²SCAN single point with density of states (10 atoms, 405 k-points, 2,304-point k-mesh for the density of states, spin-polarised): 22 s on 16 vCPUs (AMD EPYC)."]}}